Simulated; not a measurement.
{"formula": "Cs2NaTmBr6", "space_group": "Fm-3m", "property": "refractive index and optical absorption", "method": {"name": "r²SCAN+rVV10 by independent particles, moved to HSE06's gap, without excitons, local fields, phonons or spin–orbit coupling", "program": "our DFT code", "known_error": "We have no test with 4f electrons held in the core, and in our tests on 54 other crystals with direct gaps over 1.2 eV, it missed the refractive index measured below the gap by 3% on average."}, "notes": ["The 4f electrons of Tm are held in the core, so every transition from or to them is missing, and the real crystal can absorb light below these onsets.", "The onsets rest on HSE06's gap, which is too narrow in such halides, and leave out excitons, which lower a real edge and so take back part of that error. In our tests on five, that gap lay from 1.5 eV under the measured edge of absorption to 0.3 above it.", "The remaining notes are on the crystal's structure and ground state.", "Tm is calculated as trivalent, with its 4f electrons held in the core, so their moment and levels are left out. Its PAW file is pslibrary's, regenerated with an added f projector that was set by agreement with VASP.", "Tm's empty 4f level may really lie below the conduction band, and narrow the gap.", "The gap in r²SCAN+rVV10 is usually too narrow, unless a real 4f level lies inside it."], "structure": {"cell": {"a": 11.139}, "sites": [["Cs", "8c", 0.25, 0.25, 0.25], ["Na", "4a", 0, 0, 0], ["Tm", "4b", 0.5, 0.5, 0.5], ["Br", "24e", 0.2551, 0, 0]], "relaxed_in": "r²SCAN+rVV10", "starting_structure": "a calculated one from the Open Quantum Materials Database"}, "values": {"refractive_index_at_long_wavelengths": 1.76, "electronic_permittivity": 3.1, "refractive_index_at_589_nm": 1.79, "abbe_number": 34, "onset_of_direct_absorption_at_1_per_μm_eV": 5.87, "onset_above_band_gap_eV": 0.19, "onset_of_direct_absorption_at_10_per_μm_eV": 6.03, "direct_absorption_at_589_nm_per_μm": 0, "efficiency_of_an_ideal_solar_cell_0.5_μm_thick_by_direct_absorption_percent": 0.0}, "ground_state": {"method": "r²SCAN+rVV10", "program": "our DFT code", "energy_above_hull_meV_per_atom": 0, "magnetic_order_without_4f_moments": "none"}, "notes_on_the_results": {"notes": ["Every transition is moved up by 0.73 eV, which makes the least direct gap 5.68 eV, as in HSE06. That is also its band gap.", "The transition across r²SCAN+rVV10's least direct gap, at Γ, is forbidden or nearly so: its Kane energy 2|p|²/m is under 0.01 eV. The first transition at that point whose mean Kane energy is 1 eV or more lies 0.25 eV higher.", "Up to 13 eV, the mean ε₂, smoothed by 0.1 eV, has peaks of 4.7 at 6.4 eV, 4.7 at 8.8 eV, 4.9 at 9.5 eV and 2.9 at 11.9 eV."]}, "run_times": {"this_property": ["Our DFT code, HSE06 single point with band energies (10 atoms, 16 k-points, bands at 2 k-points): 27 s on 16 vCPUs (Intel Xeon).", "Our DFT code, r²SCAN+rVV10 single point with independent-particle optics (10 atoms, 4×4×4 k-mesh, 105 bands, k·p interpolation between the k-points): 43 s on 4 vCPUs (Intel Xeon).", "Our DFT code, r²SCAN+rVV10 single point with independent-particle optics (10 atoms, 4×4×4 k-mesh, 1 k-point for the optics, 37 empty bands): 24 s on 4 vCPUs (Intel Xeon).", "Together these used 12 vCPU-minutes."]}}